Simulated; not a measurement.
{"formula": "KPr(SeO4)2", "space_group": "P2_1/c", "property": "lattice thermal conductivity", "of": {"temperature_K": 300}, "method": {"name": "the phonons' Boltzmann equation with three-phonon, four-phonon and isotope scattering, and wave-like tunnelling between branches, on forces from r²SCAN", "program": "Our DFT code, phono3py 4.13 and FourPhonon 1.3, with our own scripts for the force constants", "known_error": "In our test of r²SCAN near 300 K on 44 crystals that are bonded in three dimensions, it lay typically 13% above single crystals' measured values and 50% above polycrystals', and one in ten was off by a factor of 2."}, "notes": ["The conductivity is a mean over directions, for the perfect lattice as it is at 0 K, whether or not that survives to this temperature.", "The force constants were fitted to the forces in 70 randomly displaced supercells, with Born charges found by perturbation theory in our DFT code with r²SCAN.", "The strongest bonds set the cubic forces' share, which says little of a loosely held atom.", "The carriers' medians are weighted by the heat that each mode carries, and that of the free path needn't be the product of the other two. These medians follow whichever modes still carry the heat, so more scattering can raise them.", "Branches are counted from the lowest at each wavevector.", "The phonons' mesh has 75 wavevectors, and a listed mode's share of the heat is that of all its equivalent wavevectors together. The modes nearest Γ also stand for the longer waves that the mesh misses, so their shares, and those of the lowest frequencies, depend on the mesh. The four-phonon rates are sampled at random, so the lifetime and share of a mode that is scattered mostly that way can be far off.", "Tunnelling between branches is in the conductivity, and is left out of the shares of the heat and of the medians.", "The 4f levels of Pr, which scatter phonons and hold heat in a real crystal, are left out.", "An element's sites are numbered in the order in which the structure lists them.", "Wavevectors q are in the reciprocal axes of the conventional cell.", "Our tests of these vibrations against measurement had no crystal with a partly filled 4f shell in the core.", "The remaining notes are on the crystal's structure and ground state.", "Pr is calculated as trivalent, with its 4f electrons held in the core, so their moment and levels are left out. Its PAW file is pslibrary's, regenerated with an added f projector that was set by agreement with VASP.", "Pr's filled 4f level can really lie above the anions' bands, and narrow the gap greatly.", "The gap in r²SCAN is usually too narrow, unless a real 4f level lies inside it."], "values": {"conductivity_W_per_m_K": 1.1, "conductivity_by_axis_W_per_m_K": {"a": 0.7, "b": 1.3, "c": 1.2}, "isotopically_pure_conductivity_W_per_m_K": 1.1, "conductivity_in_100_nm_grains_W_per_m_K": 0.95, "conductivity_by_axis_within_one_100_nm_grain_W_per_m_K": {"a": 0.63, "b": 1.1, "c": 1.1}, "frequency_below_which_heat_is_carried_in_100_nm_grains_cm-1": {"50%": 44, "90%": 152}, "percent_of_heat_by_the_lowest_three_branches_in_100_nm_grains": 66, "lattice_thermal_diffusivity_mm2_per_s": 0.52, "isochoric_heat_capacity_MJ_per_m3_K": 2.07, "heat_carriers": {"median_free_path_nm": 13, "median_speed_km_per_s": 2.1, "median_lifetime_ps": 5.1, "percent_of_heat_capacity_that_carries_half_the_heat": 0.67}, "frequency_below_which_heat_is_carried_cm-1": {"50%": 40, "90%": 132}, "percent_of_heat_by_frequency_cm-1": {"0 to 50": 69, "50 to 100": 17, "100 to 150": 5, "150 to 200": 2, "200 to 250": 1, "250 to 300": 0, "300 to 350": 0, "350 to 400": 1, "over 400": 5}, "percent_of_heat_by_branch": {"1": 27, "2": 28, "3": 16, "4": 5, "5": 4, "6": 1, "7 to 144": 21}, "modes_that_carry_the_most_heat": [{"branch": 1, "at": "q = (0, 0, 1/3)", "equivalent_wavevectors": 2, "frequency_cm-1": 24, "speed_km_per_s": 2.4, "lifetime_ps": 22, "percent_of_heat": 5.9}, {"branch": 2, "at": "q = (0, 1/5, 0)", "equivalent_wavevectors": 2, "frequency_cm-1": 23, "speed_km_per_s": 2.5, "lifetime_ps": 18, "percent_of_heat": 4.4}, {"branch": 3, "at": "q = (0, 1/5, 0)", "equivalent_wavevectors": 2, "frequency_cm-1": 41, "speed_km_per_s": 4.2, "lifetime_ps": 5.1, "percent_of_heat": 3.5}, {"branch": 2, "at": "q = (1/5, 1/5, 0)", "equivalent_wavevectors": 4, "frequency_cm-1": 29, "speed_km_per_s": 2.4, "lifetime_ps": 8.2, "percent_of_heat": 3.1}, {"branch": 3, "at": "q = (1/5, 0, 0)", "equivalent_wavevectors": 2, "frequency_cm-1": 25, "speed_km_per_s": 2.9, "lifetime_ps": 11, "percent_of_heat": 3.0}, {"branch": 1, "at": "q = (0, 1/5, 0)", "equivalent_wavevectors": 2, "frequency_cm-1": 20, "speed_km_per_s": 2.2, "lifetime_ps": 14, "percent_of_heat": 2.9}, {"branch": 3, "at": "q = (1/5, 1/5, 0)", "equivalent_wavevectors": 4, "frequency_cm-1": 46, "speed_km_per_s": 3.4, "lifetime_ps": 3.9, "percent_of_heat": 2.9}, {"branch": 2, "at": "q = (0, 1/5, 1/3)", "equivalent_wavevectors": 4, "frequency_cm-1": 39, "speed_km_per_s": 2.7, "lifetime_ps": 5.3, "percent_of_heat": 2.7}], "heat_capacity_weighted_anharmonic_linewidth_percent_of_frequency": 3.4, "cubic_forces_at_classical_thermal_displacements_percent_of_harmonic": 16, "four_phonon_percent_of_heat_carrying_phonons_scattering": 17, "tunnelling_percent_of_conductivity": 32}, "structure": {"cell": {"a": 8.755, "b": 7.396, "c": 11.131, "beta": 91.66}, "sites": [["K", "4e", 0.066, 0.1439, 0.3414], ["Pr", "4e", 0.4421, 0.6662, 0.652], ["Se", "4e", 0.2162, 0.6581, 0.4102], ["Se", "4e", 0.3075, 0.1636, 0.6078], ["O", "4e", 0.0871, 0.5166, 0.3646], ["O", "4e", 0.1238, 0.1465, 0.6027], ["O", "4e", 0.1916, 0.7463, 0.0423], ["O", "4e", 0.2468, 0.6839, 0.8088], ["O", "4e", 0.3608, 0.1601, 0.1937], ["O", "4e", 0.3813, 0.5521, 0.443], ["O", "4e", 0.3749, 0.168, 0.4721], ["O", "4e", 0.3969, 0.5001, 0.1859]], "relaxed_in": "r²SCAN", "starting_structure": "a measured one from the Crystallography Open Database"}, "ground_state": {"method": "r²SCAN", "program": "our DFT code", "energy_above_hull_meV_per_atom": 0, "magnetic_order_without_4f_moments": "none"}, "notes_on_the_results": {"notes": ["The conductivity would be 17% higher without four-phonon scattering, and unchanged in the relaxation-time approximation.", "Our own correction for the longest sound waves, which phono3py's mesh samples poorly, gives 15% of the conductivity.", "The grains' walls are taken to scatter every phonon. The conductivity in grains includes 0.34 W/(m K) of tunnelling, which was calculated again with the walls' scattering added to the modes' widths. The values by axis within one grain include tunnelling.", "Tunnelling isn't calculated again for the mean values without four-phonon scattering and with one isotope of each element, but is held at 0.34 W/(m K).", "By the fitted force constants, the lowest optical mode at Γ is 59 cm⁻¹, with 40% of its kinetic energy on O, 35% on Pr and 22% on Se (20% on Se2); and the lowest mode of the waves that double the cell, at q = (1/2, 0, 0), is 32 cm⁻¹, moving the atoms mostly along b, with 43% of its kinetic energy on Pr, 30% on Se (20% on Se2 and 11% on Se1) and 27% on O. Under 40 cm⁻¹ the fit can be off by tens of cm⁻¹, and can hide a weak instability. A mode can be low because its atoms are heavy, so these shares needn't show which atom is held most loosely.", "A separate calculation of its harmonic spectrum, by frozen waves, found no imaginary mode at its own wavevectors."]}, "run_times": {"this_property": ["Drawing of randomly displaced supercells: 9 s on 4 vCPUs (AMD EPYC).", "Our DFT code, r²SCAN single point, 74 runs: from 21 s (144 atoms, 2 k-points) to 2.8 min (240 atoms, 2 k-points) on 16 vCPUs (Intel Xeon), summing to 69 min.", "Our DFT code, r²SCAN DFPT permittivity and Born charges with their ground state (48 atoms, 18 k-points, 32-point k-mesh for the field's response in a reduced basis): 12 min on 16 vCPUs (Intel Xeon).", "phono3py and FourPhonon, phonon Boltzmann transport with three-phonon scattering and randomly sampled four-phonon processes, after a fit of force constants to given forces (48 atoms, 75 three-phonon q-points): 18 min on 16 vCPUs (AMD EPYC).", "Together these used 27 vCPU-hours."]}}